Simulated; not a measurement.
{"formula": "LiN3", "space_group": "C2/m", "property": "the elastic constants, and the bulk, shear and Young's moduli", "method": {"name": "small strains, starting from the crystal as relaxed in BEEF-vdW", "program": "VASP 6.6.1", "run_in": "BEEF-vdW", "as_run": ["VASP strained the relaxed crystal, in BEEF-vdW."], "by_quantity": ["elastic constant C₁₁, elastic constant C₁₂, elastic constant C₁₃, elastic constant C₃₃, elastic constant C₄₄, elastic constant C₆₆: BEEF-vdW; from a calculation that gave no moduli"], "in_general": "The cell is strained slightly along each independent direction, its atoms are relaxed, and the elastic constants are read from the stresses, in the ground state's own method and magnetic order. The moduli are Hill's means for a dense polycrystal at 0 K. They say how a perfect crystal gives at first, and nothing of when it yields or breaks. Our DFT code, VASP or ABINIT gives the forces and stresses, and our own scripts fit the constants to them. Outside our DFT code they also relax the atoms, and they correct VASP's stress for its cutoff."}, "notes": ["VASP strained the relaxed crystal, in BEEF-vdW."], "caution": "Some of these results are doubtful; see the notes after them.", "values": {"bulk_modulus_in_GPa": null, "shear_modulus_in_GPa": null, "Young's_modulus_in_GPa": null}, "structure": {"cell": {"a": 5.741, "b": 3.363, "c": 5.068, "beta": 109.11}, "sites": [["Li", "2a", 0, 0, 0], ["N", "2d", 0, 0.5, 0.5], ["N", "4i", 0.4021, 0, 0.2559]], "relaxed_in": "BEEF-vdW", "starting_structure": "a calculated one from the Materials Project"}, "notes_on_the_results": {"notes": ["Elastic constants in GPa (atoms relaxed under strains of about 1%, x along a and y in the plane of a and b): C₁₁ = 54.6, C₁₂ = 19.5, C₁₃ = 8.1, C₂₂ = 47.4, C₂₃ = 17.1, C₃₃ = 142, C₄₄ = 0.1, C₅₅ = 7.8, C₆₆ = 12.8, C₁₅ = 4.2, C₂₅ = 0.3, C₃₅ = 16.2, C₄₆ = −4.6.", "The crystal is mechanically unstable, and has no moduli: a strain in the proportions ε₄ = 1, ε₆ = 0.3 lowers its energy. That strain's stiffness is so near zero that a small error could reverse this."], "on_the_method": {"caveats": ["The crystal is mechanically unstable, and has no moduli: a strain in the proportions ε₄ = 1, ε₆ = 0.3 lowers its energy. That strain's stiffness is so near zero that a small error could reverse this."]}}, "run_times": {"this_calculation": ["The learned potential PET-OMat, finite-difference Hessian to precondition DFT's relaxation, 9 runs (4 atoms): 12 to 17 s each on 4 vCPUs, summing to 2.2 min.", "VASP, BEEF-vdW relaxation in a fixed cell for the elastic constants, 9 runs (4 atoms, 405 k-points): from 46 s (2 steps) to 3.9 min (5 steps) on 16 vCPUs, summing to 17 min.", "Together these used 4.7 vCPU-hours."]}}